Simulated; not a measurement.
{"formula": "RbBaF6", "space_group": "Pm-3", "property": "magnetic ground state among collinear orders", "method": {"name": "r²SCAN", "program": "dft", "known_error": "On insulators without a U in our tests, it told rightly whether a magnet has a net moment or is an antiferromagnet in 124 of 135, missed measured ordered moments by 0.4 μB on average, and gave an order to 9 of 22 that really have none. Its competing phases and elements may have used any of our builds. Put on one zero, their energies agreed within 0.13 meV per atom in nine of ten, but about one magnetic run in fifty ended in another state."}, "notes": ["The moments are spins alone, and a site's is that within a sphere whose radius is about 0.4 of its atom's shortest bond.", "Where the moments lie on non-metals, the gap in r²SCAN can be far narrower than a hybrid functional's."], "caution": "Some of these results are doubtful; see the notes after them.", "values": {"magnetic_order": "antiferromagnetic", "kind_of_order_is_decided_in_this_method": true, "net_moment_μB_per_formula_unit": 0.0, "site_moments_μB": {"F": [0.48, -0.48]}, "list_of_orders": [{"order": "the ground state's order (spins opposed in 5/9 of the F–F pairs at 3.17 Å)", "energy_meV_per_magnetic_atom": -1.5}, {"order": "spins opposed in 1/3 of the F–F pairs at 3.17 Å", "energy_meV_per_magnetic_atom": -0.3}, {"order": "parallel spins", "energy_meV_per_magnetic_atom": 0}, {"order": "spins opposed in 63% of the F–F pairs at 3.17 Å", "energy_meV_per_magnetic_atom": 0.2}]}, "structure": {"cell": {"a": 5.133}, "sites": [["Rb", "1a", 0, 0, 0], ["Ba", "1b", 0.5, 0.5, 0.5], ["F", "6f", 0.3087, 0, 0.5]], "relaxed_in": "r²SCAN", "starting_structure": "a calculated one from the Alexandria database"}, "ground_state": {"method": "r²SCAN", "program": "dft", "energy_above_hull_meV_per_atom": 0}, "notes_on_the_results": {"notes": ["By their coarse meshes of k-points, the list's energies can be several meV off.", "Spins are parallel out to 1.96 Å, and opposed in 5/9 of the F–F pairs at 3.17 Å and in half at 4.49 Å. The spins form (111) layers 1.1 to 1.8 Å apart, two up and two down.", "This is the lowest state found from 14 collinear starts. The list's distances and energies, per F, are from rougher runs with fewer k-points, on the structure relaxed from parallel spins. With the full k-points, and relaxed only where that promised a gain, this state lies 1.5 meV per F below parallel spins. Relaxing this order promised next to no gain, so its structure is the one to which the parallel start relaxed. The list leaves out further states, from +0.9 up."]}}